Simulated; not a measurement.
{"formula": "ScV3O9", "space_group": "C2/c", "property": "Seebeck coefficient against doping and temperature", "of": {"carriers": "electrons"}, "method": {"name": "Boltzmann equation at a constant relaxation time, on r²SCAN's bands with spin–orbit coupling", "program": "The DFT code and BoltzTraP2 26.3.1", "known_error": "In our only tests with gaps over 1 eV in r²SCAN, on three oxides and TiCoSb, whose gaps reach 2.2 eV, it fell short of all 14 measured coefficients, typically by a third. Our checks add no k-points between the lines that a note describes, so a value can occasionally be off by several times what they show, above all where many bands cross near an edge, as in a supercell."}, "notes": ["Each mass is that of one parabolic band with as many electrons and the same conductivity or Seebeck coefficient.", "The values without an axis are for grains of all orientations side by side. In so low a symmetry the axes are the conductivity's principal ones, which are found anew at each doping and temperature.", "While one sign of carrier conducts, the coefficient depends on how the relaxation time changes with energy, and not on its length. The second set of values has scattering in proportion to the density of states, which in doped crystals missed measurements by more, nearly always falling short, and sometimes had the wrong sign.", "The highest power factor is sought among the dopings of 10¹⁷ to 10²¹ per cm³ that give the coefficient the carriers' own sign, and leave the Fermi level within 0.5 eV of the gap.", "Doping only moves the Fermi level in the static crystal's bands, which is crude at 10²¹ per cm³. Phonon drag and polarons are left out, and whether the crystal can be so doped or so heated isn't calculated.", "The remaining notes are on the crystal's structure and ground state.", "In our tests on thirteen oxides of pentavalent V, the gap in r²SCAN was from 13% narrower than the measured one to 30% wider, and more often wider."], "structure": {"cell": {"a": 14.39, "b": 7.134, "c": 10.293, "beta": 125.99}, "sites": [["Sc", "4c", 0.25, 0.25, 0], ["V", "4e", 0, 0.4683, 0.25], ["V", "8f", 0.1172, 0.1023, 0.1774], ["O", "4a", 0, 0, 0], ["O", "8f", 0.0698, 0.3236, 0.1935], ["O", "8f", 0.0976, 0.3986, 0.9019], ["O", "8f", 0.1575, 0.0309, 0.8341], ["O", "8f", 0.2251, 0.1281, 0.1627]], "relaxed_in": "r²SCAN", "starting_structure": "a calculated one from the Alexandria database"}, "values": {"net_doping_per_cm3": [1e+18, 1e+19, 1e+20, 1e+21], "seebeck_coefficient_microvolt_per_K": {"300 K": [-568, -371, -186, -62], "600 K": [-679, -481, -287, -119], "900 K": [-742, -544, -347, -163]}, "seebeck_coefficient_with_scattering_by_density_of_states_microvolt_per_K": {"300 K": [-503, -306, -121, 23], "600 K": [-603, -404, -209, -34], "900 K": [-667, -469, -272, -86]}, "seebeck_coefficient_by_axis_microvolt_per_K": {"best conducting": {"300 K": [-566, -369, -184, -73], "600 K": [-689, -491, -297, -125], "900 K": [-747, -548, -351, -164]}, "second": {"300 K": [-576, -380, -196, -57], "600 K": [-671, -473, -279, -106], "900 K": [-728, -530, -333, -146]}, "third": {"300 K": [-555, -358, -171, -43], "600 K": [-674, -476, -284, -135], "900 K": [-761, -563, -368, -197]}}, "conductivity_over_relaxation_time_1e18_per_ohm_m_s": {"300 K": [0.014, 0.14, 1.3, 7.4], "600 K": [0.0081, 0.081, 0.77, 5.2], "900 K": [0.0051, 0.051, 0.49, 3.9]}, "conductivity_over_relaxation_time_by_axis_1e18_per_ohm_m_s": {"best conducting": {"300 K": [0.018, 0.18, 1.7, 10], "600 K": [0.01, 0.1, 0.98, 7.2], "900 K": [0.0067, 0.067, 0.65, 5.3]}, "second": {"300 K": [0.016, 0.16, 1.5, 9.1], "600 K": [0.01, 0.1, 0.95, 6.2], "900 K": [0.006, 0.06, 0.58, 4.4]}, "third": {"300 K": [0.0076, 0.075, 0.67, 2.9], "600 K": [0.0039, 0.039, 0.37, 2.3], "900 K": [0.0025, 0.025, 0.25, 2.0]}}, "fermi_level_above_the_conduction_band_bottom_eV": {"300 K": [-0.11, -0.05, 0.02, 0.13], "600 K": [-0.29, -0.17, -0.05, 0.1], "900 K": [-0.51, -0.33, -0.15, 0.05]}, "conductivity_mass_in_electron_masses": {"300 K": [2.0, 2.0, 2.2, 3.8], "600 K": [3.5, 3.5, 3.7, 5.4], "900 K": [5.5, 5.5, 5.7, 7.2]}, "seebeck_mass_in_electron_masses": {"300 K": [1.8, 1.8, 1.8, 2.1], "600 K": [2.1, 2.1, 2.1, 2.2], "900 K": [2.3, 2.3, 2.3, 2.3]}, "highest_power_factor_over_relaxation_time_1e10_W_per_m_K2_s": {"300 K": 4.7, "600 K": 8.6, "900 K": 11}, "doping_at_that_power_factor_per_cm3": {"300 K": 2e+20, "600 K": 4e+20, "900 K": 7e+20}, "seebeck_coefficient_at_that_power_factor_microvolt_per_K": {"300 K": -150, "600 K": -175, "900 K": -185}, "gap_of_these_bands_eV": 2.97}, "ground_state": {"method": "r²SCAN", "program": "dft", "energy_above_hull_meV_per_atom": 0, "magnetic_order": "none"}, "notes_on_the_results": {"notes": ["The bands have a gap of 2.97 eV, against a gap of 2.97 eV without spin–orbit coupling.", "Within 0.3 eV of their bottom, the conduction bands have minima at Γ (one valley), at Γ (one valley, 0.17 eV higher) and at Γ (one valley, 0.26 eV higher).", "The sums count the calculated bands' states within 1.2 eV of the band edges, with BoltzTraP2's limit on the Fermi function's argument (fd._FD_XMAX) set to 60. For the second set, our script finds the mean squared velocity at each energy in bins of 0.005 meV, on up to eight randomly shifted k-meshes.", "BoltzTraP2 interpolated the bands from 376 k-points that symmetry leaves distinct, and misses further points near the edges by about 2 meV. The crystal's lattice planes lie up to 8.3 Å apart, so each k-point near a band edge was put on a line of 16 across the zone, at right angles to those planes. As a check, the sums were repeated with lines of half as many, and with a Fourier series that is smoother from one line to the next, each time with other random shifts. That changes the given tables of Seebeck coefficients and conductivities by 3% or less, with a coefficient's size taken as at least 86 μV/K and at most 500."]}, "run_times": {"this_property": ["r²SCAN+SOC single point with band energies, 2 runs (26 atoms, 24 k-points): 33 s (bands at 35 k-points) and 66 s (bands at 89 k-points) on 16 vCPUs (AMD EPYC).", "r²SCAN+SOC single point with band energies, 2 runs (26 atoms, 24 k-points, bands at 147 k-points): 2.9 to 6.2 min each on 16 vCPUs (Intel Xeon).", "BoltzTraP2, band interpolation and Boltzmann transport, 3 runs (26 atoms, 26 bands): from 21 s (192 irreducible k-points) to 29 s (376 irreducible k-points) on 4 vCPUs (AMD EPYC), summing to 73 s.", "BoltzTraP2, band interpolation and search for valleys (26 atoms, 26 bands, 88 irreducible k-points): 3 s on 4 vCPUs (AMD EPYC).", "Together these used 3.0 vCPU-hours."]}}